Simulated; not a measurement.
{"formula": "SrMgAg2Ge", "space_group": "Imm2", "property": "plasma frequency and Fermi velocity", "method": {"name": "r²SCAN", "program": "The DFT code and BoltzTraP2 26.3.1", "known_error": "In our tests on 28 metals, its plasma frequencies missed the measured ones by 13% in the median and were mostly too high, most of all in the magnets Fe and FeSn, at 1.7 and 2.6 times the measured."}, "notes": ["BoltzTraP2 interpolated the bands from 787 irreducible k-points. The sums over the Fermi surface are at 300 K, without spin–orbit coupling. The plasma frequency is Drude's, unscreened. All electrons are taken to have one mean free path λ, which isn't calculated. Correlations that make electrons heavier are left out."], "structure": {"cell": {"a": 4.486, "b": 4.456, "c": 11.56}, "sites": [["Sr", "2a", 0, 0, 0], ["Mg", "2b", 0, 0.5, 0.2625], ["Ag", "2a", 0, 0, 0.6171], ["Ag", "2b", 0, 0.5, 0.7712], ["Ge", "2a", 0, 0, 0.3934]], "relaxed_in": "r²SCAN", "starting_structure": "a calculated one from the Alexandria database"}, "values": {"plasma_frequency_eV": 4.4, "rms_fermi_velocity_1e5_m_per_s": 6.42, "resistivity_times_mean_free_path_1e-16_ohm_m2": 18.3, "lowest_plasma_frequency_eV": 3.05, "highest_plasma_frequency_eV": 5.65, "resistivity_times_mean_free_path_along_best_axis_1e-16_ohm_m2": 12.8, "resistivity_times_mean_free_path_along_worst_axis_1e-16_ohm_m2": 33.8}, "ground_state": {"method": "r²SCAN", "program": "dft", "energy_above_hull_meV_per_atom": 78, "magnetic_order": "none"}, "notes_on_the_results": {"notes": ["The plasma frequency is 5.65 eV along c, 4.12 along a and 3.05 along b, with a root mean square of 4.40. On their own k-mesh, these sums have 0.42 states per eV and atom at the Fermi level.", "The resistivity times λ is 12.8 × 10⁻¹⁶ Ω m² along c, 17.8 along a and 33.8 along b, with a harmonic mean of 18.3."]}, "run_times": {"this_property": ["r²SCAN single point with band energies, 4 runs (5 atoms, 392 k-points): from 16 s (bands at 143 k-points) to 75 s (bands at 320 k-points) on 4 vCPUs, summing to 3.1 min.", "r²SCAN single point with band energies (5 atoms, 392 k-points, bands at 787 k-points): 15 s on 16 vCPUs (AMD EPYC).", "BoltzTraP2, band interpolation and Boltzmann transport, 3 runs (5 atoms, 4 bands): from 7 s (306 irreducible k-points) to 8 s (787 irreducible k-points) on 4 vCPUs (AMD EPYC), summing to 23 s.", "Together these used 18 vCPU-minutes."]}}